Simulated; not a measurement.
{"formula": "BaCuZn2F8", "space_group": "P-1", "property": "a calculation that gave no result", "of": {"calculation": "magnetocrystalline anisotropy", "settings": {"functional": "r2SCAN", "self-consistent": false}}, "method": {"name": "magnetocrystalline anisotropy, for the crystal as relaxed in r²SCAN+U (U = 3 eV on Cu)", "program": "dft"}, "notes": ["The remaining notes are on the crystal's structure and ground state.", "In our tests on five chlorides and bromides, the gap in r²SCAN with a U was up to 1.5 eV too narrow. We have tested no fluoride, whose gap may be several eV too narrow.", "r²SCAN+U can choose the wrong magnetic order, or give one to a crystal that really has none."], "caution": "The crystal's structure or ground state is in some doubt; see the notes after the results.", "structure": {"cell": {"a": 4.571, "b": 5.036, "c": 7.61, "alpha": 85.36, "beta": 91.04, "gamma": 83.92}, "sites": [["Ba", "1a", 0, 0, 0], ["Cu", "1b", 0, 0, 0.5], ["Zn", "2i", 0.4667, 0.4555, 0.687], ["F", "2i", 0.1356, 0.7735, 0.3242], ["F", "2i", 0.1626, 0.7546, 0.7126], ["F", "2i", 0.349, 0.2807, 0.4785], ["F", "2i", 0.4406, 0.2719, 0.9152]], "relaxed_in": "r²SCAN+U (U = 3 eV on Cu)", "starting_structure": "a calculated one from the Alexandria database"}, "ground_state": {"method": "r²SCAN+U", "program": "dft", "energy_above_hull_meV_per_atom": 99, "magnetic_order": "ferromagnetic", "kind_of_order_is_decided_in_this_method": false}, "notes_on_the_results": {"notes": ["The anisotropy is not settled, since second variation couldn't be solved, and self-consistent runs alone aren't made for an order of so low a symmetry. The finest k-mesh has 60 points, with a smearing of 0.05 eV.", "The remaining notes are on the crystal's structure and ground state.", "The magnetic order is undecided, since the lowest states are too close to rank with confidence.", "The gap depends on the order: in r²SCAN+U and on the same k-points, another state, with opposed spins and no net moment, has a gap that is 0.06 eV wider."]}, "run_times": {"this_calculation": ["r²SCAN single point with force-theorem magnetic anisotropy, stopped by an error (12 atoms, 60 k-points, spin-polarised): 32 s on 16 vCPUs (AMD EPYC).", "r²SCAN single point (12 atoms, 60 k-points, spin-polarised): 54 s on 4 vCPUs (AMD EPYC).", "pymatgen, Ewald sums of magnetic dipoles: 2 s on 4 vCPUs (Intel Xeon).", "Together these used 12 vCPU-minutes."]}}